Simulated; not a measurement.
{"formula": "TlCaUBr6", "space_group": "P-31c", "property": "effective masses", "method": {"name": "r²SCAN+U without spin–orbit coupling or phonons, as the bare bands' conductivity masses, averaged over each edge's carriers at 300 K", "program": "The DFT code and BoltzTraP2 26.3.1"}, "notes": ["A carrier's mass is the harmonic mean over directions.", "The distance to the next band is the least at one k-point, among the states within 0.1 eV of the edge.", "A density-of-states mass is that of one band with both spins which would hold as many carriers.", "The moments are held in their order, which a real crystal may have lost at 300 K. Another order, even of nearly the same energy, can halve or double a heavy mass.", "Values are capped at 50 mₑ. A heavier mass is only rough, and the interpolation's noise can make it far too light.", "These masses can depend strongly on the U, and with the same U two codes differed by a quarter in one of our tests. Real carriers in such a crystal may hop as small polarons, which are left out.", "In reality an actinide's 5f bands are much changed by spin–orbit coupling and by correlation, which are left out, so the figures for any edge that is made of them are only a rough guide.", "Coordinates of k are in the reciprocal axes of the conventional cell.", "The remaining notes are on the crystal's structure and ground state.", "The ground state's moments on uranium are the spins alone, without the orbital moments that spin–orbit coupling brings. The real moments on uranium, and their order, may be quite different, or they may vanish.", "In our tests on UO₂, CeO₂ and CeF₃, the gap in r²SCAN+U was about 1 to 3 eV too narrow (against the measured gaps in Chen and Kaltsoyannis, J. Phys. Chem. C 126, 11426, 2022; Lukens et al., Chemical Science, 2023; and Itoh et al., Journal of Luminescence, 2009).", "With spin–orbit coupling a gap in r²SCAN+U is usually too narrow, so it needn't be nearer the real one than the gap without.", "r²SCAN+U can choose the wrong magnetic order, or give one to a crystal that really has none."], "caution": "Some of these results are doubtful; see the notes after them.", "structure": {"cell": {"a": 7.563, "c": 14.051}, "sites": [["Tl", "2b", 0, 0, 0], ["Ca", "2c", "1/3", "2/3", 0.25], ["U", "2d", "2/3", "1/3", 0.25], ["Br", "12i", -0.0029, 0.3658, 0.6324]], "relaxed_in": "r²SCAN+U (U = 1 eV on uranium)", "starting_structure": "a calculated one from the Alexandria database"}, "values": {"electron_mass_mₑ": 2.6, "electron_masses_by_direction_mₑ": {"in the ab plane": 2.3, "along c": 3.4}, "electron_density_of_states_mass_mₑ": 2.8, "effective_density_of_conduction_states_at_300_K_per_cm3": 1.2e+20, "conduction_bottom_at": "M", "distance_to_the_next_conduction_band_of_its_spin_eV": 0.0, "distance_to_the_conduction_bottom_of_the_other_spin_eV": 0.36, "hole_mass_mₑ": "over 50", "hole_masses_by_direction_mₑ": {"in the ab plane": "over 50", "along c": "over 50"}, "hole_density_of_states_mass_mₑ": 27, "effective_density_of_valence_states_at_300_K_per_cm3": 3.5e+21, "valence_top_at": "near k = (0.67, −0.33, 0.23)", "distance_to_the_next_valence_band_of_its_spin_eV": 0.0, "distance_to_the_valence_top_of_the_other_spin_eV": 1.82}, "ground_state": {"method": "r²SCAN+U", "program": "dft", "energy_above_hull_meV_per_atom": 27, "magnetic_order": "ferromagnetic", "kind_of_order_is_decided_in_this_method": false}, "notes_on_the_results": {"notes": ["The valence band comes within 0.02 eV of its top at M too.", "Holes, whose edge lies at a point near k = (0.67, −0.33, 0.23): 260 mₑ in the ab plane and 160 along c, with a harmonic mean of 210. Their band comes within 0.02 eV of that edge at M, where the gap counts as direct. Their density-of-states mass, that of one band with both spins which would hold as many carriers as all their valleys do, is 26.7 mₑ. At the edge's own wavevector, the next band of its spin lies 0.02 eV lower. Among the states within 0.1 eV of the edge, that vertical distance falls to zero. The other spin's edge lies about 1.82 eV lower.", "The remaining notes are on the crystal's structure and ground state.", "The magnetic order is undecided, since the lowest states are too close to rank with confidence. The spins lie 7.6 Å or more apart and hardly couple, so they would be paramagnetic at all but the lowest temperatures.", "The gap depends on the order: in r²SCAN+U and on the same k-points, another state, with opposed spins and no net moment, has a gap that is 0.07 eV wider."], "on_the_method": {"known_error": "We have no test on magnets or on bands as narrow as its holes', whose masses depend strongly on the functional and the U, and whose real carriers often hop as small polarons."}}, "run_times": {"this_property": ["r²SCAN+U single point with band energies, 6 runs (18 atoms, 75 k-points, spin-polarised): from 41 s (bands at 11 k-points) to 3.8 min (bands at 320 k-points) on 16 vCPUs (Intel Xeon), summing to 13 min.", "BoltzTraP2, band interpolation and Boltzmann transport (18 atoms, 20 bands, 246 irreducible k-points): 8 s on 4 vCPUs (AMD EPYC).", "Together these used 3.5 vCPU-hours."]}}